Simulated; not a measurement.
{"formula": "TiW", "space_group": "P4/nmm", "property": "electric field gradients and quadrupole couplings", "method": {"name": "r²SCAN", "program": "dft", "known_error": "In our tests on 74 crystals, none a known magnet or with a U, 83 quadrupole couplings lay typically 10% from the measured ones, but small ones can be far off, and in four salts with nearly degenerate d orbitals Fe's Mössbauer splittings were mostly 1.6 to 3 times too large."}, "notes": ["The gradients are for atoms at rest. Vzz is the tensor's principal value of largest size. A coupling is the size of eQVzz/h, for the isotope's tabulated quadrupole moment Q (Stone, IAEA, INDC(NDS)-0833, 2021).", "Spin–orbit coupling is left out, which can move the gradients at and beside W. In our tests it moved some heavy elements' by next to nothing, and Bi's in Bi₂Se₃ by over half.", "We haven't compared a gradient at W with measurement, so the known error doesn't cover it.", "The gradients are those of the magnetic state, whose order, uneven filling of the orbitals or slight distortion can give a site a gradient or an asymmetry that the structure's symmetry forbids. Where it makes a site's atoms differ, the largest is given. An NQR line leaves out the hyperfine field of that order, which would split it.", "The remaining notes are on the crystal's structure and ground state.", "r²SCAN can give a metal moments that are too large, or that the real one lacks, and can choose the wrong order."], "caution": "Some of these results are doubtful; see the notes after them.", "values": {"sites": {"Ti": {"Vzz_1e21_V_per_m2": -0.03}, "W": {"Vzz_1e21_V_per_m2": 1.67, "asymmetry": 0.0}}}, "structure": {"origin_choice": 2, "cell": {"a": 3.165, "c": 6.556}, "sites": [["Ti", "2c", 0.25, 0.25, 0.1406], ["W", "2c", 0.25, 0.25, 0.6156]], "relaxed_in": "r²SCAN", "starting_structure": "a calculated one from the Open Quantum Materials Database"}, "ground_state": {"method": "r²SCAN", "program": "dft", "energy_above_hull_meV_per_atom": 60, "magnetic_order": "ferromagnetic"}, "notes_on_the_results": {"notes": ["At W, a coarser mesh of k-points may change the gradient by up to a quarter, or by 0.04 × 10²¹ V/m² where it is small.", "At Ti the asymmetry comes out as 0.00, with Vzz along c, and 49Ti's coupling and highest NQR line as 0.175 and 0.038 MHz. Only Vzz is given as a value, and it shows only that the gradient is near zero, since in a metal so small a one may be mostly the k-mesh's noise.", "The remaining notes are on the crystal's structure and ground state.", "Another structure of this formula, one from OQMD in space group Cmmm, lies 15 meV per atom below the crystal."]}, "run_times": {"this_property": ["r²SCAN single point with electric field gradients, 2 runs (4 atoms, spin-polarised): 46 s (5,832 k-points) and 71 s (15,000 k-points) on 16 vCPUs (AMD EPYC)."]}}